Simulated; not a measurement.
{"formula": "NiCl2", "space_group": "R-3m", "property": "relaxed structure and ground state", "method": {"name": "optB86b-vdW", "program": "VASP 6.6.1", "in_general": "The crystal is relaxed with density functional theory in VASP, a plane-wave PAW code, using optB86b-vdW, a nonlocal van der Waals functional, with spin. DFT starts from a learned potential's guess (PET-MAD or PET-OMat) where that lies near the starting structure, and from the starting structure too where the guess goes far. A few collinear magnetic orders are tried wherever a moment survives, and the relaxation keeps the starting symmetry unless such an order lowers it. All this is at 0 K, for perfectly ordered crystals, without zero-point energy, spin–orbit coupling or a Hubbard U. VASP gives the energies, forces and stresses, and our own optimiser moves the atoms and the cell, with the stress corrected for the finite cutoff.", "caveats": ["This functional's exchange is a GGA's, which makes a magnetic insulator's gap far too narrow, or closes it. In our test rev-vdW-DF2 gave NiCl₂ 1.0 eV, where HSE06 gave 4.2."]}, "notes": ["This functional's exchange is a GGA's, which makes a magnetic insulator's gap far too narrow, or closes it. In our test rev-vdW-DF2 gave NiCl₂ 1.0 eV, where HSE06 gave 4.2."], "structure": {"cell": {"a": 3.45, "c": 16.947}, "sites": [["Ni", "3a", 0, 0, 0], ["Cl", "6c", 0, 0, 0.256]], "relaxed_in": "optB86b-vdW", "starting_structure": "a measured one from the Crystallography Open Database", "before_relaxation": {"space_group": "R-3m", "cell": {"a": 3.483, "c": 17.4}, "sites": [["Ni", "3a", 0, 0, 0], ["Cl", "6c", 0, 0, 0.2551]]}}, "values": {"volume_Å3_per_atom": 19.41, "density_g_per_cm3": 3.69, "formation_energy_eV_per_atom": -0.806, "band_gap_eV": 1.09, "least_direct_gap_eV": 1.27, "magnetic_order": "antiferromagnetic", "net_spin_moment_μB_per_formula_unit": 0.0, "largest_atomic_spin_moment_μB": 1.45}, "measured": ["Measured at an unlisted temperature: a = 3.483 Å and c = 17.400 Å (Ferrari et al., Acta Crystallographica 16, 846, 1963; COD 2310380). The relaxed volume is 4.4% smaller. In the measured cell, the relaxed fractional coordinates put every atom within 0.02 Å of its measured place."], "notes_on_the_results": {"notes": ["Relaxed NiCl₂: space group R-3m, 3 atoms in the primitive cell, 19.41 Å³ per atom, 3.69 g/cm³", "Neighbours: Ni has 6 Cl at 2.38 Å [NiCl₆ octahedron]. Cl has 3 Ni at 2.38 Å. The shortest Ni–Ni distance is 3.45 Å.", "The strongest bonds, judged by their lengths, form layers, and the shortest contact between those is Cl–Cl at 3.62 Å.", "Formation energy: −0.806 eV per atom, from ferromagnetic fcc Ni (space group Fm-3m) and Cl₂ molecules.", "Magnetism: antiferromagnetic, with no net moment. Spins are parallel out to 3.45 Å, and opposed in half of the Ni–Ni pairs at 5.98 Å and in half at 6.91 Å. The spins form alternating (001) layers, 5.6 Å apart. The moments within atomic spheres, whose radii are about 0.4 of each atom's shortest bond and so grow with it, are Ni ±1.45, Cl ±0.21 μB.", "This is the lowest state found from eight collinear starts. On the structure relaxed from parallel spins, rougher runs with fewer k-points give the states these energies in meV per Ni, by the share of Ni–Ni pairs that are opposed: this order (none at 3.45 Å, none at 5.98 Å and all at 6.03 Å), −5.9; parallel, 0; 1/3 at 3.45 Å, 2/3 at 5.98 Å and 1/6 at 6.03 Å, +3.7; 2/3 at 3.45 Å, 1/3 at 5.98 Å and 1/3 at 6.03 Å, +19.1. With each relaxed and with the full k-points, this state lies 6.2 meV per Ni below parallel spins. The list leaves out further states, from +21 up.", "Band gap (optB86b-vdW): 1.09 eV, indirect. The least direct gap is 1.27 eV. That is in the zone of the magnetic cell, which is twice as large as the crystal's primitive cell and folds its bands."]}, "run_times": {"this_calculation": ["VASP, optB86b-vdW single point, 12 runs: from 17 s (3 atoms, 196 k-points, light settings) to 2.6 min (12 atoms, 64 k-points, spin-polarised, light settings) on 16 vCPUs, summing to 12 min.", "The learned potential PET-OMat, finite-difference Hessian to precondition DFT's relaxation, 5 runs: from 11 s to 15 s (both of those: 3 atoms) on 4 vCPUs (AMD EPYC), summing to 63 s.", "VASP, optB86b-vdW relaxation, 5 runs (spin-polarised): from 1.7 min (3 atoms, 196 k-points, 3 steps) to 3.0 min (6 atoms, 196 k-points, 3 steps) on 16 vCPUs, summing to 11 min.", "VASP, optB86b-vdW single point with band energies (6 atoms, 196 k-points, bands at 122 k-points, spin-polarised): 2.3 min on 16 vCPUs (Intel Xeon).", "Together these used 6.7 vCPU-hours."]}}